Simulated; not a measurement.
{"formula": "Li4NiCuGa2", "space_group": "P-4m2", "property": "optical response and colour of a metal", "method": {"name": "r²SCAN", "program": "dft", "known_error": "In our tests on 21 metals, its reflectance near 633 nm missed the measured one by 4 percentage points in the median, but by 19 to 28 in copper, TiN and AuAl₂, and in an earlier test by 38 in VN."}, "notes": ["The spectrum is that of independent particles, without local fields or spin–orbit coupling. The free electrons' damping isn't calculated, but taken as 0.1 eV. The transitions between bands are smeared by 0.1 eV, and their lifetimes, which would smooth peaks and dips, are left out.", "A reflectance is a flat surface's at normal incidence, and the colour is that of its mirror reflection in daylight. They and ε are means over polarisations. The film is free-standing and has that mean ε, and the sunlight is AM1.5G. The sphere is far smaller than the wavelength, and a value for a range is a mean over photon energy.", "The lowest plasmon is taken as the first energy at which ε₁ rises through zero with an ε₂ under 2, or under 5 if that zero is sharp. The strongest peak of energy loss can lie far higher. Over 8 eV ε₁ often grazes zero, so the plasmon can be many eV wide, and another zero could have counted. Its energy hasn't been tested against measurement."], "structure": {"cell": {"a": 4.161, "c": 5.917}, "sites": [["Li", "1a", 0, 0, 0], ["Li", "1c", 0.5, 0.5, 0.5], ["Li", "2g", 0, 0.5, 0.2482], ["Ni", "1b", 0.5, 0.5, 0], ["Cu", "1d", 0, 0, 0.5], ["Ga", "2g", 0, 0.5, 0.7634]], "relaxed_in": "r²SCAN", "starting_structure": "a calculated one from the Open Quantum Materials Database"}, "values": {"unscreened_plasma_energy_of_free_electrons_eV": 6.62, "least_unscreened_plasma_energy_over_polarisations_eV": 6.23, "polarisation_of_plasmon_and_onset": "none, as they are those of the mean ε", "lowest_plasmon_eV": 13.77, "interband_onset_eV": null, "reflectance_percent": {"450 nm": 65, "550 nm": 69, "633 nm": 71, "650 nm": 72}, "permittivity_at_633_nm": {"ε1": -11, "ε2": 9.3}, "interband_ε2": {"0.5 eV": 64, "0.75 eV": 39, "1 eV": 17, "1.25 eV": 9.2, "1.5 eV": 7.7, "2 eV": 8.9, "3 eV": 4.1, "5 eV": 5.9}, "plasmonic_quality_−ε1/ε2_at_633_nm": 1.2, "colour_CIELAB": {"L*": 86, "a*": 0, "b*": 3, "C*": 3}, "sunlight_absorbed_by_an_opaque_piece_percent": 22, "daylight_through_a_10_nm_film_percent": 39, "width_of_hyperbolic_range_eV": 0.0, "absorption_of_a_small_sphere_in_water_um2_per_um3": {"400 to 700 nm": 32, "700 to 1350 nm": 2.8}, "mean_interband_ε2_from_800_to_2500_nm": 24}, "ground_state": {"method": "r²SCAN", "program": "dft", "energy_above_hull_meV_per_atom": 10, "magnetic_order": "none"}, "notes_on_the_results": {"notes": ["The free electrons' plasma energy is 6.62 eV (6.8 across c and 6.2 along c). The mean ε₁ first rises through zero at 3.80 eV, but with an ε₂ of 3.2 that is too damped to count as a plasmon. With such a loss a zero counts only if its width is under a fifth of its energy, and this one's width is 0.90 eV. The lowest zero that is sharp, or has little loss, is the plasmon at 13.77 eV.", "Up to 8 eV, the mean ε₂ of the transitions between bands has a local peak of 8.7 at 4.6 eV. It is already over 1 at 0.3 eV, the lowest energy that is looked at, so no onset is given. A clear window, in which it stays under 1 just above the plasmon, is looked for only where the plasmon lies under 5 eV.", "Between 0.5 and 5 eV, a small sphere of it in water absorbs with its most prominent peak at 3.27 eV, where its cross-section for each volume is 92 μm² per μm³ and ε is −2.9 + 3.7i. The sphere's plasmon needs ε₁ near −3.5 and a small ε₂."]}, "run_times": {"this_property": ["r²SCAN single point with independent-particle optics (8 atoms, 576 k-points, 78 bands, k·p interpolation between the k-points): 69 s on 4 vCPUs (Intel Xeon)."]}}